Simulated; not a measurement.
{"formula": "Lu2CI2", "space_group": "P-3m1", "property": "refractive index and optical absorption", "method": {"name": "r²SCAN+rVV10 by independent particles, moved to HSE06's gap, without excitons, local fields, phonons or spin–orbit coupling", "program": "dft", "known_error": "In our tests on 54 crystals with direct gaps over 1.2 eV, it missed the refractive index measured below the gap by 3% on average, while Abbe numbers were about a quarter too high, and absorption near the edge was often only half the measured."}, "notes": ["Local fields would lower the index and the absorption most for light polarised perpendicular to its layers. In our tests on four layered semiconductors, that index less the one within the layers was 0.2 to 0.6 too high, so a large birefringence may be half the real one, and a small one many times too small or of the wrong sign. If p, d or f levels of I form a band edge, spin–orbit coupling mixes them, which can shrink the spread between polarisations.", "The onsets share the error of HSE06's gap. In our tests on 150 semiconductors to which it gave 1 to 4 eV, HSE06 missed the measured gap by 0.3 eV on average, and was up to about 1 eV too narrow in ionic ones.", "The remaining notes are on the crystal's structure and ground state.", "With spin–orbit coupling a gap in r²SCAN+rVV10 is usually too narrow, so it needn't be nearer the real one than the gap without."], "caution": "Some of these results are doubtful; see the notes after them.", "structure": {"cell": {"a": 3.76, "c": 10.296}, "sites": [["Lu", "2d", "1/3", "2/3", 0.1216], ["C", "1a", 0, 0, 0], ["I", "2d", "1/3", "2/3", 0.673]], "relaxed_in": "r²SCAN+rVV10", "starting_structure": "a calculated one from the Open Quantum Materials Database"}, "values": {"refractive_index_at_long_wavelengths": 2.79, "electronic_permittivity": 7.76, "refractive_index_at_589_nm": 2.98, "refractive_index_at_589_nm_by_polarisation": {"across c": 3.07, "along c": 2.91}, "birefringence_at_long_wavelengths": 0.273, "birefringence_at_589_nm": 0.16, "abbe_number": null, "onset_of_direct_absorption_at_1_per_μm_eV": 1.79, "onset_above_band_gap_eV": 0.73, "onset_of_direct_absorption_at_10_per_μm_eV": 1.8, "direct_absorption_at_589_nm_per_μm": 20, "efficiency_of_an_ideal_solar_cell_0.5_μm_thick_by_direct_absorption_percent": 13.7}, "ground_state": {"method": "r²SCAN+rVV10", "program": "dft", "energy_above_hull_meV_per_atom": 0, "magnetic_order": "none"}, "notes_on_the_results": {"notes": ["Every transition is moved up by 0.48 eV, which makes the least direct gap 1.79 eV, as in HSE06. The band gap in HSE06 is 1.06 eV, and without phonons nothing is absorbed between the two.", "The transition across r²SCAN+rVV10's least direct gap, at M, is allowed: its Kane energy 2|p|²/m is 1.59 eV, as a mean over polarisations (2.4 across c and 0.00 along c).", "Some polarisation reaches 1 per μm at 1.79 eV, and at 2.00 eV all of them do, a spread of 0.21 eV. By axis, it is first reached at 1.79 eV across c and 2.00 eV along c.", "Up to 9 eV, the mean ε₂, smoothed by 0.1 eV, has peaks of 5.8 at 2.0 eV, 6.3 at 3.3 eV and 11 at 6.6 eV.", "Light of 589 nm lies above the direct gap, so the index there is the real part of a complex one, which we haven't tested and which can change fast with the wavelength. The mean index doesn't rise from 656 nm to 486, where it is 3.41 and 2.72, so it has no Abbe number.", "Sunlight (AM1.5G) offers 45.4 mA/cm² above the band gap of 1.06 eV, of which a film 500 nm thick on a mirror, with no reflection at its front, absorbs 20.0 by direct transitions. With only the radiative loss of a perfect absorber with that gap, a film's efficiency would be 13.7%. With so indirect a gap a real film also absorbs with a phonon's help, as silicon does, and could be far more efficient.", "Spin–orbit coupling, which is left out, narrows the least direct gap by 0.07 eV, and may move the onsets by as much. A solar cell's efficiency could be far from this one.", "The remaining notes are on the crystal's structure and ground state.", "At its size, the gap in r²SCAN+rVV10 is typically 20 to 40% too narrow, by our tests, and can be under half the real one."]}, "run_times": {"this_property": ["HSE06 single point with band energies (5 atoms, 144 k-points, bands at 2 k-points): 21 s on 16 vCPUs (AMD EPYC).", "r²SCAN+rVV10 single point with independent-particle optics (5 atoms, 400 k-points, 78 bands, k·p interpolation between the k-points): 27 s on 4 vCPUs (AMD EPYC).", "r²SCAN+rVV10 single point with independent-particle optics (5 atoms, 400 k-points, 1 k-point for the optics, 19 empty bands): 12 s on 4 vCPUs (AMD EPYC).", "Together these used 8.2 vCPU-minutes."]}}